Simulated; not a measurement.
{"series": "β-Hydride elimination from NEt2 in Al(NEt2)Z2, in the gas", "what_changes": "the ligand Z, which stays", "about": "These values are gathered from the members' own records, and the series may have further members that aren't given here. A pair of members is compared in the methods that have both. The methods disagree on it if two put it in opposite orders, each by more than any stated margin, and it's otherwise too close to tell if one is within that margin. Signs are counted likewise. A percentage is null where the mean size is within the margin. Agreement between methods doesn't show that they're right.", "quantities": [{"quantity": "the reaction's enthalpy at 298 K, in kJ/mol", "methods_and_checks": ["Single points, in Gaussian bases, on PBE0-D3(BJ) structures, with shared vibrational and spin–orbit terms. CCSD(T) is in a triple-zeta basis, with MP2's correction to quadruple zeta. A member may never have been made. The check that follows covers only the members that are marked as within it. On 16 measured enthalpies of reductive elimination (of H2, CH4, SiH4 or a halogen, mostly from groups 13 and 14), ωB97M-V is off by a mean of 11 kJ/mol (3.7%), and passes the marks that were set beforehand."], "members": [{"member": "AlH2(NEt2) (Z = H)", "ωB97M-V": 167.5, "PBE0-D3(BJ)": 174.4, "r²SCAN-D4": 170.6, "ωB97M(2)": 167.5, "CCSD(T)": 167.5}, {"member": "AlMe2(NEt2) (Z = Me)", "ωB97M-V": 165.5, "PBE0-D3(BJ)": 171.1, "r²SCAN-D4": 166.6, "ωB97M(2)": 165.0, "CCSD(T)": 165.9}, {"member": "AlCl2(NEt2) (Z = Cl)", "ωB97M-V": 161.6, "PBE0-D3(BJ)": 168.6, "r²SCAN-D4": 163.4, "ωB97M(2)": 162.3, "CCSD(T)": 162.3}, {"member": "Al(NEt2)3 (Z = NEt2, diethylamido)", "ωB97M-V": 148.2, "PBE0-D3(BJ)": 152.3, "r²SCAN-D4": 147.5, "ωB97M(2)": 142.7, "CCSD(T)": 142.2}], "agreement": {"margin": 4.0, "all methods": {"on_each_member's_sign": {"agree": 4, "disagree": 0}, "on_each_pair's_order": {"agree": 4, "disagree": 0, "too_close_to_tell": 2}}, "PBE0-D3(BJ) against ωB97M-V": {"on_each_member's_sign": {"agree": 4, "disagree": 0}, "on_each_pair's_order": {"agree": 4, "disagree": 0, "too_close_to_tell": 2}, "mean_difference": 5.9, "mean_absolute_difference_as_percent_of_the_mean_size": 3.7, "mean_absolute_difference_in_changes_between_members_as_percent_of_their_mean_size": 16.2}, "r²SCAN-D4 against ωB97M-V": {"on_each_member's_sign": {"agree": 4, "disagree": 0}, "on_each_pair's_order": {"agree": 4, "disagree": 0, "too_close_to_tell": 2}, "mean_difference": 1.33, "mean_absolute_difference_as_percent_of_the_mean_size": 1.0, "mean_absolute_difference_in_changes_between_members_as_percent_of_their_mean_size": 19.6}, "ωB97M(2) against ωB97M-V": {"on_each_member's_sign": {"agree": 4, "disagree": 0}, "on_each_pair's_order": {"agree": 4, "disagree": 0, "too_close_to_tell": 2}, "mean_difference": -1.32, "mean_absolute_difference_as_percent_of_the_mean_size": 1.0, "mean_absolute_difference_in_changes_between_members_as_percent_of_their_mean_size": 30.9}, "CCSD(T) against ωB97M-V": {"on_each_member's_sign": {"agree": 4, "disagree": 0}, "on_each_pair's_order": {"agree": 4, "disagree": 0, "too_close_to_tell": 2}, "mean_difference": -1.22, "mean_absolute_difference_as_percent_of_the_mean_size": 1.1, "mean_absolute_difference_in_changes_between_members_as_percent_of_their_mean_size": 33.2}}}, {"quantity": "the saddle point's enthalpy over the separate reactants at 298 K, in kJ/mol", "methods_and_checks": ["Single points, in Gaussian bases, on PBE0-D3(BJ) structures, with shared vibrational and spin–orbit terms. CCSD(T) is in a triple-zeta basis, with MP2's correction to quadruple zeta. A member may never have been made. The check that follows covers only the members that are marked as within it. A check on 9 measured activation energies (of β-hydride elimination from alkyls of B, Al and Ga, and of the decay of SiH4, Si2H6 and GeH4) missed its marks, as only 5 gave a saddle in PBE0. With ωB97M-V added for such saddles, 9 of the same cases give one, and ωB97M-V is off by a mean of 10 kJ/mol (6.3%), and most on Si2H6, whose saddle lies under its products. Its changes between like molecules are 83% off, and too few are clear for a verdict."], "members": [{"member": "AlH2(NEt2) (Z = H)", "note": "In enthalpy the saddle lies below the separate products, so parting those takes more than this barrier.", "ωB97M-V": 137.3, "PBE0-D3(BJ)": 129.1, "r²SCAN-D4": 117.6, "ωB97M(2)": 142.1, "CCSD(T)": 142.2}, {"member": "AlMe2(NEt2) (Z = Me)", "note": "In enthalpy the saddle lies below the separate products, so parting those takes more than this barrier.", "ωB97M-V": 141.0, "PBE0-D3(BJ)": 133.6, "r²SCAN-D4": 121.6, "ωB97M(2)": 144.7, "CCSD(T)": 144.8}, {"member": "AlCl2(NEt2) (Z = Cl)", "note": "In enthalpy the saddle lies below the separate products, so parting those takes more than this barrier.", "ωB97M-V": 139.4, "PBE0-D3(BJ)": 133.1, "r²SCAN-D4": 122.3, "ωB97M(2)": 143.3, "CCSD(T)": 144.1}, {"member": "Al(NEt2)3 (Z = NEt2, diethylamido)", "ωB97M-V": 153.8, "PBE0-D3(BJ)": 147.6, "r²SCAN-D4": 137.9, "ωB97M(2)": 158.1, "CCSD(T)": 158.5}], "agreement": {"margin": 4.0, "all methods": {"on_each_member's_sign": {"agree": 4, "disagree": 0}, "on_each_pair's_order": {"agree": 3, "disagree": 0, "too_close_to_tell": 3}}, "PBE0-D3(BJ) against ωB97M-V": {"on_each_member's_sign": {"agree": 4, "disagree": 0}, "on_each_pair's_order": {"agree": 3, "disagree": 0, "too_close_to_tell": 3}, "mean_difference": -7.03, "mean_absolute_difference_as_percent_of_the_mean_size": 4.9, "mean_absolute_difference_in_changes_between_members_as_percent_of_their_mean_size": 13.9}, "r²SCAN-D4 against ωB97M-V": {"on_each_member's_sign": {"agree": 4, "disagree": 0}, "on_each_pair's_order": {"agree": 3, "disagree": 0, "too_close_to_tell": 3}, "mean_difference": -18.0, "mean_absolute_difference_as_percent_of_the_mean_size": 12.6, "mean_absolute_difference_in_changes_between_members_as_percent_of_their_mean_size": 26.8}, "ωB97M(2) against ωB97M-V": {"on_each_member's_sign": {"agree": 4, "disagree": 0}, "on_each_pair's_order": {"agree": 3, "disagree": 0, "too_close_to_tell": 3}, "mean_difference": 4.17, "mean_absolute_difference_as_percent_of_the_mean_size": 2.9, "mean_absolute_difference_in_changes_between_members_as_percent_of_their_mean_size": 7.2}, "CCSD(T) against ωB97M-V": {"on_each_member's_sign": {"agree": 4, "disagree": 0}, "on_each_pair's_order": {"agree": 3, "disagree": 0, "too_close_to_tell": 3}, "mean_difference": 4.52, "mean_absolute_difference_as_percent_of_the_mean_size": 3.2, "mean_absolute_difference_in_changes_between_members_as_percent_of_their_mean_size": 6.5}}}]}